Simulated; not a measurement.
{"formula": "Mo3Fe", "space_group": "Cmmm", "property": "plasma frequency and Fermi velocity", "method": {"name": "r²SCAN", "program": "The DFT code and BoltzTraP2 26.3.1", "known_error": "In our tests on 28 metals, its plasma frequencies missed the measured ones by 13% in the median and were mostly too high, most of all in the magnets Fe and FeSn, at 1.7 and 2.6 times the measured."}, "notes": ["BoltzTraP2 interpolated the bands from 2116 irreducible k-points. The sums over the Fermi surface are at 300 K, without spin–orbit coupling. The plasma frequency is Drude's, unscreened. All electrons are taken to have one mean free path λ, which isn't calculated. Correlations that make electrons heavier are left out.", "These are the figures of the magnetic order that is given, and can change much with that order.", "The remaining notes are on the crystal's structure and ground state.", "r²SCAN puts the magnetic metals Cr, Fe and Co too low in energy beside many of their compounds, so one that has been made can seem unstable, most of all where that element is among its competing phases.", "r²SCAN can give a metal moments that are too large, or that the real one lacks, and can choose the wrong order."], "values": {"plasma_frequency_eV": 6.16, "rms_fermi_velocity_1e5_m_per_s": 6.25, "resistivity_times_mean_free_path_1e-16_ohm_m2": 8.76, "lowest_plasma_frequency_eV": 3.35, "highest_plasma_frequency_eV": 7.3, "resistivity_times_mean_free_path_along_best_axis_1e-16_ohm_m2": 6.6, "resistivity_times_mean_free_path_along_worst_axis_1e-16_ohm_m2": 25.1}, "structure": {"cell": {"a": 3.147, "b": 4.322, "c": 8.681}, "sites": [["Mo", "2a", 0, 0, 0], ["Mo", "4l", 0, 0.5, 0.2594], ["Fe", "2d", 0, 0, 0.5]], "relaxed_in": "r²SCAN", "starting_structure": "a calculated one from the Alexandria database"}, "ground_state": {"method": "r²SCAN", "program": "dft", "energy_above_hull_meV_per_atom": 83, "magnetic_order": "antiferromagnetic"}, "notes_on_the_results": {"notes": ["The plasma frequency is 7.30 eV along b, 7.02 along a and 3.35 along c, with a root mean square of 6.16. On their own k-mesh, these sums have 0.55 states per eV and atom at the Fermi level.", "The resistivity times λ is 6.60 × 10⁻¹⁶ Ω m² along a, 6.61 along b and 25.1 along c, with a harmonic mean of 8.76."]}, "run_times": {"this_property": ["r²SCAN single point with band energies, 11 runs (8 atoms, 972 k-points, spin-polarised): from 14 s (bands at 402 k-points) to 43 s (bands at 320 k-points) on 16 vCPUs, summing to 4.5 min.", "BoltzTraP2, band interpolation and Boltzmann transport, 4 runs (8 atoms): from 16 s (28 bands, 162 irreducible k-points) to 55 s (30 bands, 2,116 irreducible k-points) on 4 vCPUs (AMD EPYC), summing to 1.9 min.", "Together these used 80 vCPU-minutes."]}}